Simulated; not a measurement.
{"step": "MoO2Br2* → MoOBr2* + O*", "covered_by": "CH3*, 8 in the cell, or 6.5 a nm²", "face": "tetragonal MoSi₂(112)", "about": "Part of a network of reactions for the thermal atomic layer deposition of MoSi2 on itself. The slab was cut from the crystal at rev-vdW-DF2's lattice (a = 3.215, c = 7.867 Å), and is 8.3 Å thick, with its lowest 57% of atoms held and Si outermost. In rev-vdW-DF2 it had the lowest surface energy of 19 endings of 9 low-index faces that aren't polar, each in its smallest cell, at chemical potentials midway between those of the film's equilibria with its two neighbouring solids. In rev-vdW-DF2's tests of this slab with Cl, CO and an adatom, a finer k-mesh than the energies' moved an energy of adsorption by up to 0.02 eV (1.8%), a wider cell (where the site was the same) by 0.03 eV (2.3%), and more held layers by 0.09 eV (7.4%), where the percentages are of those energies' mean size. Its outer atoms shift off their symmetric places, in patterns that lie within 0.02 eV a cell of one another. The film is taken to be this form of the crystal, though it may grow in another, or be amorphous.", "method": "Plane-wave PAW DFT in our DFT code. rev-vdW-DF2 made the structures and vibrations, from starts that learned potentials proposed, and r²SCAN+rVV10, optB88-vdW and RPBE are single points on those structures. optB88-vdW is close kin to rev-vdW-DF2, so their agreement shows little. RPBE has no dispersion, so it binds large fragments too weakly, to the slab and to each other. A star marks what is adsorbed. Energies are electronic, with no zero-point energy unless they say so. PET-MAD ran with D3 dispersion. The slab is Mo24Si60, with its lowest 48 atoms held, in a cell of 1.24 nm² by 25 Å, with a dipole correction. Its k-mesh is 2×2 shifted for structures and 3×3 for energies, which are extrapolated from a Gaussian smearing of 0.2 eV. Each energy had a search for lower electronic states. rev-vdW-DF2's also tested for a magnet, and the other methods have spin only where it found one. In a bond or a structure the slab's atoms are marked (s) and the layer's (l), and z is from the slab's highest atom under the layer alone. Atoms count as bonded within 1.22 times the sum of their covalent radii plus 0.1 Å, and hollows of different stacking aren't told apart. Wavenumbers are with the slab held still, so by the reduced mass the stretch of a bond to one of its atoms is too low, by up to about half where that atom is much the lighter. The layer is held still too, so the stretch of a heavy atom's bond to one of its light atoms can be several times too low. The layer's copies are spectators, and whatever the equation names is added to them. Every structure has that same count, which stay whole on the slab but are arranged anew, and its energy is taken against the layer alone, as its own search arranged it, which needn't be the lowest way. What is added can squeeze the spectators into the rest of a small cell, which can cost more than on a wide face at this coverage. Only a metal atom that is added, bare or in a complex, may bond to spectators, and not if one of its ligands is their like. Any other bond to one counts as another species, and so as another step. Whether such a layer would form, or last at a process's temperature, isn't tested here. Each reactant and product is at its lowest found, in a cell of its own with the whole layer. But MoO2Br2* was sought by landing the free molecule, so a lower form may lie behind a barrier. A path may pass through such a form, and the values still count from the given one.", "the_layer_alone_in_rev-vdW-DF2": {"copies_by_their_bonds": {"C to 1 Si": 7, "C to 1 Mo and 1 Si; H to 1 Mo": 1}, "it_rebuilds_the_face": "It moves atoms of the slab by up to about 1.2 Å."}, "search": "The learned potential PET-MAD began 18 scans and 40 guesses with the bonds half made, tried tops in 80 further arrangements of the spectators, and refined the lowest. DFT tried 1 of its lowest paths, and a lower one may exist. Moves between sites, of the spectators too, are taken to be faster than the step.", "known_errors": ["Against 15 barriers of small molecules on Ru, Rh, Ir and NiAl, derived from measurements (three are those of functionals that match molecular beams, one of them RPBE), the mean absolute error was 0.41 eV (46% of the mean size) in rev-vdW-DF2, 0.50 (55%) in r²SCAN+rVV10, 0.35 (39%) in optB88-vdW and 0.16 (18%) in RPBE. On average rev-vdW-DF2 put the 7 from the gas 0.56 eV (77%) too low, the 5 splittings on the surface 0.29 eV (31%) too low and the 3 recombinations 0.28 eV (22%) too high. In rev-vdW-DF2, 29 differences between them of over 0.2 eV (0.87 on average) were 58% off, and 86% had the right sign. So rev-vdW-DF2 missed our pass mark (0.2 eV and 25%, with differences under 50% off and 85% right in sign). RPBE met it. Trends between faces are barely tested. No measured case had a halogen, a precursor or a large ligand, or was on Mo or a silicide.", "In all 26 whole reactions that were checked against tabulated enthalpies (of metal halides, carbonyls and RuO₄), all four methods put the way from the gaseous precursor to the film too far uphill, by a mean 1.6 to 1.9 eV a molecule (47% to 57% of the mean size). Their spread doesn't show this error, and how it's shared among the steps is unknown.", "That check is of clean faces. Among spectators only two values were checked, water's binding among O on Ru and CO's barrier to burning among O on Rh (with 0.44 of a layer, against the measured 0.5), and the mean absolute error was 0.18 eV (20% of the mean size) in rev-vdW-DF2, 0.33 (37%) in r²SCAN+rVV10, 0.18 (21%) in optB88-vdW and 0.27 (30%) in RPBE. These are too few for a pass.", "A lower arrangement may exist. A fragment that is no step's reactant has seldom had such a start.", "Of 161 random states and tops on covered faces, a search twice as long from another seed found one lower by over 0.1 eV for 29 (18%), by 1.12 eV at most, and only a higher one for 25. It found one for 1 of the 2 that had none.", "In 14 random cases with no spin in the narrower cells, VASP's r²SCAN+rVV10 gave the saddles' heights over their two ends within 0.008 eV of this program's on average (1.0% of their mean size), and 0.04 eV at worst."], "outcome": "The top is a saddle that was converged on DFT's forces, with a negative curvature along its mode. DFT relaxations from its two sides gave the structures before and after it. Those could stop at 0.05 eV/Å, so either may be a shelf and no true minimum.", "top_above_the_reactants_eV": {"covered": {"rev-vdW-DF2": 0.36, "r²SCAN+rVV10": 0.21, "optB88-vdW": 0.39, "RPBE": 0.4, "range": "0.19 eV, 56% of their mean size (0.18 eV without RPBE)"}, "clean": {"rev-vdW-DF2": 0.28, "r²SCAN+rVV10": 0.01, "optB88-vdW": 0.36, "RPBE": 0.4}}, "top_above_the_free_molecule_eV": {"covered": {"rev-vdW-DF2": -1.15, "r²SCAN+rVV10": -1.65, "optB88-vdW": -1.28, "RPBE": 1.66, "range": "3.31 eV, 231% of their mean size (0.50 eV without RPBE)", "signs": "differ, but only by RPBE's"}, "clean": {"rev-vdW-DF2": -2.76, "r²SCAN+rVV10": -3.32, "optB88-vdW": -2.74, "RPBE": -1.03}}, "rise_of_the_top_from_the_clean_face_eV": {"rev-vdW-DF2": 1.62, "r²SCAN+rVV10": 1.67, "optB88-vdW": 1.45, "RPBE": 2.7, "range": "1.25 eV, 67% of their mean size (0.22 eV without RPBE)", "signs": "agree"}, "entrance": {"about": "A rough estimate of what it costs to get through the layer. PET-MAD pressed the molecule through the layer onto the slab and lifted it off in several ways, and DFT relaxed only the highest point of the lowest one or two, with the height of its centre held and springs that keep its bonds from stretching far, which can raise it. A point whose layer then moved by over 0.8 Å is passed over, so the easiest way in may be lower. It lay 1.8 Å from the slab. That is no saddle, it includes any rearranging of the layer, and the factor has no entropy. In rev-vdW-DF2 it takes 1.4 eV/Å to hold it there, so it's on a steep slope, and the top lies elsewhere. The layer moved by up to 0.4 Å in that relaxation, so a point further in may lie higher.", "above_the_free_molecule_eV": {"rev-vdW-DF2": 0.26, "r²SCAN+rVV10": -0.08, "optB88-vdW": 0.08, "RPBE": 1.98, "range": "2.06 eV, 343% of their mean size (0.34 eV without RPBE)", "signs": "differ"}, "°C": [200, 300, 400], "log10_Boltzmann_factor": {"rev-vdW-DF2": [-2.8, -2.3, -2.0], "r²SCAN+rVV10": [0.0, 0.0, 0.0], "optB88-vdW": [-0.8, -0.7, -0.6], "RPBE": [-21.1, -17.4, -14.8], "range": [21.1, 17.4, 14.8], "range_without_RPBE": [2.8, 2.3, 2.0]}}, "rates": {"about": "By transition-state theory, at kT/h over the highest in free energy of the top and the two sides, with no tunnelling, diffusion or count of equivalent paths. Where two fragments meet, a constant is per site, and is to be multiplied by both coverages. The adsorbate's atoms vibrate harmonically on a rigid slab, with imaginary modes and those under 50 cm⁻¹ raised to that, which understates the entropy of what is loosely bound. They leave out the layer's own vibrations and the entropy of its arrangements. The products apart have no energy here, so no rise to them is counted.", "°C": [200, 300, 400], "forward": {"rev-vdW-DF2_zero_point_change_to_the_top_eV": -0.02, "rev-vdW-DF2_prefactor_over_the_top_at_300_°C_per_s": "3.2e+12", "log10_rate_constant_per_s": {"rev-vdW-DF2": [8.9, 9.5, 10.0], "r²SCAN+rVV10": [10.4, 10.8, 11.1], "optB88-vdW": [8.6, 9.3, 9.8], "RPBE": [8.5, 9.2, 9.7], "range": [1.9, 1.6, 1.4], "range_without_RPBE": [1.8, 1.5, 1.3]}}, "from_the_gas": {"about": "Of an ideal gas that is trapped at every collision, and then either leaves or takes this step, on 15 sites a nm². It assumes a free way to where the path begins, which may be a ready hole in the layer, so the real chance may be orders of magnitude lower, as by the entrance's factor.", "collisions_per_site_and_s_at_10_Pa": [4800.0, 4300.0, 4000.0], "log10_chance_per_collision_if_the_way_in_is_free": {"rev-vdW-DF2": [0.0, 0.0, 0.0], "r²SCAN+rVV10": [0.0, 0.0, 0.0], "optB88-vdW": [0.0, 0.0, 0.0], "RPBE": [-24.6, -21.3, -19.0], "range": [24.6, 21.3, 19.0], "range_without_RPBE": [0.0, 0.0, 0.0]}}}, "in_rev-vdW-DF2": {"apart": {"MoO2Br2*": "Mo to 2 Mo and 5 Si; Br to 1 Si; O to 1 Mo and 2 Si; O to 2 Si"}, "along_the_path": {"before": {"eV_against_the_top_on_the_structures_mesh": -0.13, "parting_Mo1–O5_Å": 2.29, "bonded": "Mo to 2 Mo and 5 Si; Br to 1 Si; O to 1 Mo and 2 Si; O to 2 Si"}, "top": {"eV_against_the_top_on_the_structures_mesh": 0.0, "parting_Mo1–O5_Å": 2.89, "bonded": "Mo to 2 Mo and 5 Si; Br to 1 Si; O to 1 Mo and 2 Si (×2)"}, "after": {"eV_against_the_top_on_the_structures_mesh": -0.38, "parting_Mo1–O5_Å": 3.22, "bonded": "Mo to 1 Mo and 5 Si; Br to 1 Si; O to 1 Mo and 2 Si (×2)"}}, "at_the_top": {"bonds_to_the_slab_Å": {"Mo1–Si(s)": [2.56, 2.58, 2.68, 2.7, 2.73], "Mo1–Mo(s)": [2.89, 3.4], "Br3–Si(s)": [2.4], "O4–Si(s)": [1.73, 1.91], "O4–Mo(s)": [2.2], "O5–Si(s)": [1.75, 1.79], "O5–Mo(s)": [2.34]}, "own_bonds_Å": {"Mo1–Br2": 2.54, "Mo1–Br3": 2.83, "Mo1–O4": 2.18}, "bader_charge_e": -3.44, "bader_charges_e": {"Mo1": 0.7, "Br2": -0.52, "Br3": -0.55, "O4": -1.51, "O5": -1.56}, "work_function_eV": {"the_layer_alone": 4.03, "with_it": 4.59}, "wavenumbers_cm-1": "48 55 75 97 127 135 159 175 198 263 378 405 437 532 569", "to_the_nearest_spectators_Å": ["O5–H(l) 2.41", "O4–C(l) 2.69", "Br2–H(l) 2.71"], "structure_Å": "Mo1 0.00 0.00 0.38; Br2 0.12 1.15 2.64; Br3 0.67 -2.18 2.05; O4 1.95 0.88 -0.06; O5 -2.81 -0.63 0.12; Si(s) -0.44 0.14 -2.13; Mo(s) 1.98 -0.68 -1.61; Mo(s) -1.28 2.48 -1.57; Si(s) 1.07 2.12 -0.89; Si(s) -1.75 -1.58 -0.89; Si(s) 0.54 -2.41 -0.34; Si(s) -2.47 1.13 0.15; Si(s) 3.85 0.89 0.02; Mo(s) -4.43 -0.62 -1.57; H(l) -3.81 -2.31 1.53; C(l) 3.75 0.47 1.89; H(l) -2.20 2.46 2.13"}}, "notes": ["In RPBE the reactant lies above the free molecule at this structure, so barriers and rates from that state mean little there."], "doubts": ["Some of these results are doubtful; see the notes after them."], "notes_on_the_results": {"doubts": ["MoO2Br2*, with the layer, moves an atom of the slab by about 1.19 Å, so it doesn't simply lie on the face as that was cut.", "On PET-MAD 15 of 112 starts of MoO2Br2* broke up, so it may split where it reaches the slab, as most of those starts put it in a ready hole in the layer. Its state is only the lowest that stayed whole.", "In rev-vdW-DF2 3 of 5 starts of MoO2Br2* on the clean face didn't stay as they were. The lowest of those became MoO2* + 2 Br*, 1.08 eV below the given state, which may be short-lived.", "On a rigid slab the saddle has no imaginary mode, so its lowest one is left out of the rates.", "The top, with the layer, moves an atom of the slab by about 0.9 Å, so it doesn't simply lie on the face as that was cut."]}, "run_times": ["a search for a fragment's layers with the learned potential PET-MAD (156 atoms): 6,639 s on 16 vCPUs (AMD EPYC).", "anneals by molecular dynamics, and relaxations with a learned potential, and not DFT (116 atoms): 93 s on one shared H100.", "relaxations with a learned potential, and not DFT (116 atoms): 1 s on one shared H100.", "rev-vdW-DF2 relaxation of a slab in our DFT code, 5 runs (116 atoms): 142 to 281 s each on 16 vCPUs (AMD EPYC).", "rev-vdW-DF2 single point on a slab in our DFT code, with a search for lower electronic states, 3 runs (116 to 121 atoms): 53 to 306 s each on 16 vCPUs (AMD EPYC, Intel Xeon).", "a search for a fragment's poses with the learned potential PET-MAD (89 atoms): 1,101 s on 16 vCPUs (AMD EPYC).", "a search for a step's saddles with the learned potential PET-MAD, 2 runs (89 to 121 atoms): 1,841 to 2,117 s each on 16 vCPUs (AMD EPYC, Intel Xeon).", "a search for a fragment's poses among spectators with the learned potential PET-MAD (121 atoms): 2,411 s on 16 vCPUs (AMD EPYC).", "rev-vdW-DF2 search for a saddle and its ends in our DFT code, with the learned potential PET-MAD choosing the steps (121 atoms): 447 s on 16 vCPUs (AMD EPYC).", "r²SCAN+rVV10 single point on a slab in our DFT code, with a search for lower electronic states, 2 runs (116 to 121 atoms): 118 to 146 s each on 16 vCPUs (AMD EPYC).", "optB88-vdW single point on a slab in our DFT code, with a search for lower electronic states, 2 runs (116 to 121 atoms): 36 to 69 s each on 16 vCPUs (AMD EPYC).", "RPBE single point on a slab in our DFT code, with a search for lower electronic states, 2 runs (116 to 121 atoms): 39 to 64 s each on 16 vCPUs (AMD EPYC, Intel Xeon).", "rev-vdW-DF2 force constants of an adsorbate by finite differences in our DFT code (121 atoms): 348 s on 16 vCPUs (AMD EPYC)."]}